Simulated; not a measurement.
{"formula": "ZrCo4Rh", "space_group": "F-43m", "property": "Bader charges", "method": {"name": "r²SCAN, with Bader's analysis of the density", "program": "our DFT code", "known_error": "In our tests on over 100 crystals, our DFT code's and VASP's mean charges of an element differed by 0.01 e in the median, and by about 0.3 e at most, in perchlorates, where our DFT code's match a calculation with all the electrons."}, "notes": ["A Bader charge is not an oxidation state: in a salt it's usually smaller, and in an alloy it also counts how the atoms share the space.", "Our own script averages the atoms' charges, and gives any maximum of the density on a bond between two like atoms of a non-metal or metalloid to those atoms.", "Electrons between the atoms, as in an electride, count as an atom's unless the density has a maximum there.", "The remaining notes are on the crystal's structure and ground state.", "r²SCAN puts the magnetic metals Cr, Fe and Co too low in energy beside many of their compounds, so one that has been made can seem unstable, most of all where that element is among its competing phases.", "r²SCAN can give a metal moments that are too large, or that the real one lacks, and can choose the wrong order."], "caution": "The crystal's structure or ground state is in some doubt; see the notes after the results.", "structure": {"cell": {"a": 6.768}, "sites": [["Zr", "4a", 0, 0, 0], ["Co", "16e", 0.625, 0.625, 0.625], ["Rh", "4c", 0.25, 0.25, 0.25]], "relaxed_in": "r²SCAN", "starting_structure": "a calculated one from the Alexandria database"}, "values": {"mean_charges_e": {"Zr": 1.64, "Co": -0.23, "Rh": -0.73}, "mean_basin_volumes_Å3": {"Zr": 12.5, "Co": 11.9, "Rh": 17.6}}, "ground_state": {"method": "r²SCAN", "program": "our DFT code", "energy_above_hull_meV_per_atom": 46, "magnetic_order": "ferromagnetic"}, "notes_on_the_results": {"notes": ["The remaining notes are on the crystal's structure and ground state.", "The ground state leaves out spin–orbit coupling, which is strong on Rh, and can change or remove the moments, and with them the order and any gap."]}, "run_times": {"this_property": ["Our DFT code, r²SCAN single point with Bader charges (6 atoms, 11×11×11 k-mesh, spin-polarised): 39 s on 4 vCPUs (AMD EPYC)."]}}